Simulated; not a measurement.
{"series": "H₂S splitting across the bonds of hydrogenated amorphous silicon carbide (SiC:H) with 42% H", "what_changes": "the bond", "about": "These values are gathered from the members' own records, and the series may have further members that aren't given here. A pair of members is compared in the methods that have both. The methods disagree on it if two put it in opposite orders, each by more than any stated margin, and it's otherwise too close to tell if one is within that margin. Signs are counted likewise. A percentage is null where the mean size is within the margin. Agreement between methods doesn't show that they're right.", "quantities": [{"quantity": "the lowest top over the free gas, in eV", "methods_and_checks": ["Plane-wave PAW DFT in VASP 6.6.1, at Γ, in periodic amorphous cells with no surface, which a learned potential quenched or annealed and DFT relaxed. The learned potential PET-MAD searched the bonds, and r²SCAN+rVV10 repeated a few. The other methods are single points at its structures. A molecule H–Y splits across a bond M–X, to give M–Y and X–H. It reacts, with no second one to help it, and energies have no zero-point term. A top is a path's highest saddle, and its barrier counts from the lowest minimum found before it, inside the film. A lowest value is among the few bonds that DFT repeated, and a typical one is a mean over about three near the potential's median. Energies over the free gas include the strain of making room in a cell of fixed volume, which a surface would spare, and which can outweigh the bonds' own energies in a dense film or for a large molecule. At a metal, Y usually ends among several cations, of which M is only one and needn't be the nearest, so a film's different bonds can give much the same products. In a silicate X may have no second Si, so that the reaction there cuts no bridge between two Si. These reactions missed our thin check against measurements: the lowest energies of reaction were about 1.1 eV (530%) too low, the measured ones lay between our lowest and typical ones, and one of three orders was wrong. In small molecules all four functionals put such tops about 0.2 eV (15%) under CCSD(T)'s, so their agreement doesn't bound the error. A typical value is also unsure by about 0.2 eV (11 to 27%), from the choice of bonds. In films with a metal, a harder search moved values by up to 0.4 eV (about half their size), and a large molecule's typical ones by far more."], "members": [{"member": "Si–C", "r²SCAN+rVV10": 1.35, "r²SCAN": 1.71, "rev-vdW-DF2": 1.34, "PBE0-D3(BJ)": 1.23}, {"member": "Si–CH₃", "r²SCAN+rVV10": 1.86, "r²SCAN": 2.23, "rev-vdW-DF2": 1.78, "PBE0-D3(BJ)": 1.83}, {"member": "Si–H", "r²SCAN+rVV10": 1.46, "r²SCAN": 1.82, "rev-vdW-DF2": 1.41, "PBE0-D3(BJ)": 1.41}, {"member": "Si–Si", "r²SCAN+rVV10": 0.89, "r²SCAN": 1.25, "rev-vdW-DF2": 0.89, "PBE0-D3(BJ)": 0.91}], "agreement": {"margin": 0.1, "all methods": {"on_each_member's_sign": {"agree": 4, "disagree": 0}, "on_each_pair's_order": {"agree": 5, "disagree": 0, "too_close_to_tell": 1}}, "r²SCAN against r²SCAN+rVV10": {"on_each_member's_sign": {"agree": 4, "disagree": 0}, "on_each_pair's_order": {"agree": 6, "disagree": 0}, "mean_difference": 0.362, "mean_absolute_difference_as_percent_of_the_mean_size": 26.1, "mean_absolute_difference_in_changes_between_members_as_percent_of_their_mean_size": 1.0}, "rev-vdW-DF2 against r²SCAN+rVV10": {"on_each_member's_sign": {"agree": 4, "disagree": 0}, "on_each_pair's_order": {"agree": 5, "disagree": 0, "too_close_to_tell": 1}, "mean_difference": -0.035, "mean_absolute_difference_as_percent_of_the_mean_size": 2.5, "mean_absolute_difference_in_changes_between_members_as_percent_of_their_mean_size": 9.3}, "PBE0-D3(BJ) against r²SCAN+rVV10": {"on_each_member's_sign": {"agree": 4, "disagree": 0}, "on_each_pair's_order": {"agree": 6, "disagree": 0}, "mean_difference": -0.045, "mean_absolute_difference_as_percent_of_the_mean_size": 4.0, "mean_absolute_difference_in_changes_between_members_as_percent_of_their_mean_size": 14.6}}}, {"quantity": "the barrier at the bond with the lowest top, in eV", "methods_and_checks": ["Plane-wave PAW DFT in VASP 6.6.1, at Γ, in periodic amorphous cells with no surface, which a learned potential quenched or annealed and DFT relaxed. The learned potential PET-MAD searched the bonds, and r²SCAN+rVV10 repeated a few. The other methods are single points at its structures. A molecule H–Y splits across a bond M–X, to give M–Y and X–H. It reacts, with no second one to help it, and energies have no zero-point term. A top is a path's highest saddle, and its barrier counts from the lowest minimum found before it, inside the film. A lowest value is among the few bonds that DFT repeated, and a typical one is a mean over about three near the potential's median. Energies over the free gas include the strain of making room in a cell of fixed volume, which a surface would spare, and which can outweigh the bonds' own energies in a dense film or for a large molecule. At a metal, Y usually ends among several cations, of which M is only one and needn't be the nearest, so a film's different bonds can give much the same products. In a silicate X may have no second Si, so that the reaction there cuts no bridge between two Si. These reactions missed our thin check against measurements: the lowest energies of reaction were about 1.1 eV (530%) too low, the measured ones lay between our lowest and typical ones, and one of three orders was wrong. In small molecules all four functionals put such tops about 0.2 eV (15%) under CCSD(T)'s, so their agreement doesn't bound the error. A typical value is also unsure by about 0.2 eV (11 to 27%), from the choice of bonds. In films with a metal, a harder search moved values by up to 0.4 eV (about half their size), and a large molecule's typical ones by far more."], "members": [{"member": "Si–C", "r²SCAN+rVV10": 1.3, "r²SCAN": 1.32, "rev-vdW-DF2": 1.21, "PBE0-D3(BJ)": 1.31}, {"member": "Si–CH₃", "r²SCAN+rVV10": 1.92, "r²SCAN": 1.94, "rev-vdW-DF2": 1.78, "PBE0-D3(BJ)": 1.98}, {"member": "Si–H", "r²SCAN+rVV10": 1.48, "r²SCAN": 1.5, "rev-vdW-DF2": 1.38, "PBE0-D3(BJ)": 1.54}, {"member": "Si–Si", "r²SCAN+rVV10": 1.18, "r²SCAN": 1.2, "rev-vdW-DF2": 1.15, "PBE0-D3(BJ)": 1.27}], "agreement": {"margin": 0.1, "all methods": {"on_each_member's_sign": {"agree": 4, "disagree": 0}, "on_each_pair's_order": {"agree": 5, "disagree": 0, "too_close_to_tell": 1}}, "r²SCAN against r²SCAN+rVV10": {"on_each_member's_sign": {"agree": 4, "disagree": 0}, "on_each_pair's_order": {"agree": 6, "disagree": 0}, "mean_difference": 0.02, "mean_absolute_difference_as_percent_of_the_mean_size": 1.4, "mean_absolute_difference_in_changes_between_members_as_percent_of_their_mean_size": 0.0}, "rev-vdW-DF2 against r²SCAN+rVV10": {"on_each_member's_sign": {"agree": 4, "disagree": 0}, "on_each_pair's_order": {"agree": 5, "disagree": 0, "too_close_to_tell": 1}, "mean_difference": -0.09, "mean_absolute_difference_as_percent_of_the_mean_size": 6.1, "mean_absolute_difference_in_changes_between_members_as_percent_of_their_mean_size": 14.2}, "PBE0-D3(BJ) against r²SCAN+rVV10": {"on_each_member's_sign": {"agree": 4, "disagree": 0}, "on_each_pair's_order": {"agree": 5, "disagree": 0, "too_close_to_tell": 1}, "mean_difference": 0.055, "mean_absolute_difference_as_percent_of_the_mean_size": 3.7, "mean_absolute_difference_in_changes_between_members_as_percent_of_their_mean_size": 10.0}}}, {"quantity": "the lowest energy of reaction, in eV", "methods_and_checks": ["Plane-wave PAW DFT in VASP 6.6.1, at Γ, in periodic amorphous cells with no surface, which a learned potential quenched or annealed and DFT relaxed. The learned potential PET-MAD searched the bonds, and r²SCAN+rVV10 repeated a few. The other methods are single points at its structures. A molecule H–Y splits across a bond M–X, to give M–Y and X–H. It reacts, with no second one to help it, and energies have no zero-point term. A top is a path's highest saddle, and its barrier counts from the lowest minimum found before it, inside the film. A lowest value is among the few bonds that DFT repeated, and a typical one is a mean over about three near the potential's median. Energies over the free gas include the strain of making room in a cell of fixed volume, which a surface would spare, and which can outweigh the bonds' own energies in a dense film or for a large molecule. At a metal, Y usually ends among several cations, of which M is only one and needn't be the nearest, so a film's different bonds can give much the same products. In a silicate X may have no second Si, so that the reaction there cuts no bridge between two Si. These reactions missed our thin check against measurements: the lowest energies of reaction were about 1.1 eV (530%) too low, the measured ones lay between our lowest and typical ones, and one of three orders was wrong. In small molecules all four functionals put such tops about 0.2 eV (15%) under CCSD(T)'s, so their agreement doesn't bound the error. A typical value is also unsure by about 0.2 eV (11 to 27%), from the choice of bonds. In films with a metal, a harder search moved values by up to 0.4 eV (about half their size), and a large molecule's typical ones by far more."], "members": [{"member": "Si–C", "r²SCAN+rVV10": -1.1, "r²SCAN": -0.71, "rev-vdW-DF2": -1.02, "PBE0-D3(BJ)": -1.21}, {"member": "Si–CH₃", "r²SCAN+rVV10": -0.96, "r²SCAN": -0.92, "rev-vdW-DF2": -0.94, "PBE0-D3(BJ)": -1.01}, {"member": "Si–H", "r²SCAN+rVV10": -0.75, "r²SCAN": -0.48, "rev-vdW-DF2": -0.75, "PBE0-D3(BJ)": -0.79}, {"member": "Si–Si", "r²SCAN+rVV10": -0.03, "r²SCAN": 0.3, "rev-vdW-DF2": 0.04, "PBE0-D3(BJ)": -0.13}], "agreement": {"margin": 0.1, "all methods": {"on_each_member's_sign": {"agree": 3, "disagree": 1}, "on_each_pair's_order": {"agree": 5, "disagree": 1}}, "r²SCAN against r²SCAN+rVV10": {"on_each_member's_sign": {"agree": 3, "disagree": 0, "too_close_to_tell": 1}, "on_each_pair's_order": {"agree": 5, "disagree": 1}, "mean_difference": 0.258, "mean_absolute_difference_as_percent_of_the_mean_size": 36.3, "mean_absolute_difference_in_changes_between_members_as_percent_of_their_mean_size": 32.5}, "rev-vdW-DF2 against r²SCAN+rVV10": {"on_each_member's_sign": {"agree": 3, "disagree": 0, "too_close_to_tell": 1}, "on_each_pair's_order": {"agree": 5, "disagree": 0, "too_close_to_tell": 1}, "mean_difference": 0.0425, "mean_absolute_difference_as_percent_of_the_mean_size": 6.0, "mean_absolute_difference_in_changes_between_members_as_percent_of_their_mean_size": 8.5}, "PBE0-D3(BJ) against r²SCAN+rVV10": {"on_each_member's_sign": {"agree": 3, "disagree": 0, "too_close_to_tell": 1}, "on_each_pair's_order": {"agree": 6, "disagree": 0}, "mean_difference": -0.075, "mean_absolute_difference_as_percent_of_the_mean_size": 10.6, "mean_absolute_difference_in_changes_between_members_as_percent_of_their_mean_size": 7.6}}}, {"quantity": "a typical top over the free gas, in eV", "methods_and_checks": ["Plane-wave PAW DFT in VASP 6.6.1, at Γ, in periodic amorphous cells with no surface, which a learned potential quenched or annealed and DFT relaxed. The learned potential PET-MAD searched the bonds, and r²SCAN+rVV10 repeated a few. The other methods are single points at its structures. A molecule H–Y splits across a bond M–X, to give M–Y and X–H. It reacts, with no second one to help it, and energies have no zero-point term. A top is a path's highest saddle, and its barrier counts from the lowest minimum found before it, inside the film. A lowest value is among the few bonds that DFT repeated, and a typical one is a mean over about three near the potential's median. Energies over the free gas include the strain of making room in a cell of fixed volume, which a surface would spare, and which can outweigh the bonds' own energies in a dense film or for a large molecule. At a metal, Y usually ends among several cations, of which M is only one and needn't be the nearest, so a film's different bonds can give much the same products. In a silicate X may have no second Si, so that the reaction there cuts no bridge between two Si. These reactions missed our thin check against measurements: the lowest energies of reaction were about 1.1 eV (530%) too low, the measured ones lay between our lowest and typical ones, and one of three orders was wrong. In small molecules all four functionals put such tops about 0.2 eV (15%) under CCSD(T)'s, so their agreement doesn't bound the error. A typical value is also unsure by about 0.2 eV (11 to 27%), from the choice of bonds. In films with a metal, a harder search moved values by up to 0.4 eV (about half their size), and a large molecule's typical ones by far more."], "members": [{"member": "Si–C", "note": "It's over 3 bonds. The potential found a path of this reaction's own at only 12 of 24 random bonds.", "r²SCAN+rVV10": 3.17, "r²SCAN": 3.54, "rev-vdW-DF2": 3.03, "PBE0-D3(BJ)": 3.07}, {"member": "Si–CH₃", "note": "It's over 3 bonds.", "r²SCAN+rVV10": 2.4, "r²SCAN": 2.78, "rev-vdW-DF2": 2.29, "PBE0-D3(BJ)": 2.32}, {"member": "Si–H", "note": "It's over 3 bonds.", "r²SCAN+rVV10": 2.5, "r²SCAN": 2.88, "rev-vdW-DF2": 2.36, "PBE0-D3(BJ)": 2.35}, {"member": "Si–Si", "note": "It's over 3 bonds. The potential found a path of this reaction's own at only 14 of 40 random bonds.", "r²SCAN+rVV10": 2.69, "r²SCAN": 3.05, "rev-vdW-DF2": 2.61, "PBE0-D3(BJ)": 2.55}], "agreement": {"margin": 0.1, "all methods": {"on_each_member's_sign": {"agree": 4, "disagree": 0}, "on_each_pair's_order": {"agree": 5, "disagree": 0, "too_close_to_tell": 1}}, "r²SCAN against r²SCAN+rVV10": {"on_each_member's_sign": {"agree": 4, "disagree": 0}, "on_each_pair's_order": {"agree": 5, "disagree": 0, "too_close_to_tell": 1}, "mean_difference": 0.372, "mean_absolute_difference_as_percent_of_the_mean_size": 13.8, "mean_absolute_difference_in_changes_between_members_as_percent_of_their_mean_size": 2.8}, "rev-vdW-DF2 against r²SCAN+rVV10": {"on_each_member's_sign": {"agree": 4, "disagree": 0}, "on_each_pair's_order": {"agree": 5, "disagree": 0, "too_close_to_tell": 1}, "mean_difference": -0.118, "mean_absolute_difference_as_percent_of_the_mean_size": 4.4, "mean_absolute_difference_in_changes_between_members_as_percent_of_their_mean_size": 8.4}, "PBE0-D3(BJ) against r²SCAN+rVV10": {"on_each_member's_sign": {"agree": 4, "disagree": 0}, "on_each_pair's_order": {"agree": 5, "disagree": 0, "too_close_to_tell": 1}, "mean_difference": -0.118, "mean_absolute_difference_as_percent_of_the_mean_size": 4.4, "mean_absolute_difference_in_changes_between_members_as_percent_of_their_mean_size": 10.0}}}, {"quantity": "a typical barrier, in eV", "methods_and_checks": ["Plane-wave PAW DFT in VASP 6.6.1, at Γ, in periodic amorphous cells with no surface, which a learned potential quenched or annealed and DFT relaxed. The learned potential PET-MAD searched the bonds, and r²SCAN+rVV10 repeated a few. The other methods are single points at its structures. A molecule H–Y splits across a bond M–X, to give M–Y and X–H. It reacts, with no second one to help it, and energies have no zero-point term. A top is a path's highest saddle, and its barrier counts from the lowest minimum found before it, inside the film. A lowest value is among the few bonds that DFT repeated, and a typical one is a mean over about three near the potential's median. Energies over the free gas include the strain of making room in a cell of fixed volume, which a surface would spare, and which can outweigh the bonds' own energies in a dense film or for a large molecule. At a metal, Y usually ends among several cations, of which M is only one and needn't be the nearest, so a film's different bonds can give much the same products. In a silicate X may have no second Si, so that the reaction there cuts no bridge between two Si. These reactions missed our thin check against measurements: the lowest energies of reaction were about 1.1 eV (530%) too low, the measured ones lay between our lowest and typical ones, and one of three orders was wrong. In small molecules all four functionals put such tops about 0.2 eV (15%) under CCSD(T)'s, so their agreement doesn't bound the error. A typical value is also unsure by about 0.2 eV (11 to 27%), from the choice of bonds. In films with a metal, a harder search moved values by up to 0.4 eV (about half their size), and a large molecule's typical ones by far more."], "members": [{"member": "Si–C", "note": "It's over 3 bonds. The potential found a path of this reaction's own at only 12 of 24 random bonds.", "r²SCAN+rVV10": 2.95, "r²SCAN": 2.97, "rev-vdW-DF2": 2.76, "PBE0-D3(BJ)": 3.01}, {"member": "Si–CH₃", "note": "It's over 3 bonds.", "r²SCAN+rVV10": 1.97, "r²SCAN": 1.99, "rev-vdW-DF2": 1.81, "PBE0-D3(BJ)": 2.07}, {"member": "Si–H", "note": "It's over 3 bonds.", "r²SCAN+rVV10": 2.44, "r²SCAN": 2.46, "rev-vdW-DF2": 2.25, "PBE0-D3(BJ)": 2.44}, {"member": "Si–Si", "note": "It's over 3 bonds. The potential found a path of this reaction's own at only 14 of 40 random bonds.", "r²SCAN": 1.8, "rev-vdW-DF2": 1.69, "PBE0-D3(BJ)": 1.88}]}, {"quantity": "a typical energy of reaction, in eV", "methods_and_checks": ["Plane-wave PAW DFT in VASP 6.6.1, at Γ, in periodic amorphous cells with no surface, which a learned potential quenched or annealed and DFT relaxed. The learned potential PET-MAD searched the bonds, and r²SCAN+rVV10 repeated a few. The other methods are single points at its structures. A molecule H–Y splits across a bond M–X, to give M–Y and X–H. It reacts, with no second one to help it, and energies have no zero-point term. A top is a path's highest saddle, and its barrier counts from the lowest minimum found before it, inside the film. A lowest value is among the few bonds that DFT repeated, and a typical one is a mean over about three near the potential's median. Energies over the free gas include the strain of making room in a cell of fixed volume, which a surface would spare, and which can outweigh the bonds' own energies in a dense film or for a large molecule. At a metal, Y usually ends among several cations, of which M is only one and needn't be the nearest, so a film's different bonds can give much the same products. In a silicate X may have no second Si, so that the reaction there cuts no bridge between two Si. These reactions missed our thin check against measurements: the lowest energies of reaction were about 1.1 eV (530%) too low, the measured ones lay between our lowest and typical ones, and one of three orders was wrong. In small molecules all four functionals put such tops about 0.2 eV (15%) under CCSD(T)'s, so their agreement doesn't bound the error. A typical value is also unsure by about 0.2 eV (11 to 27%), from the choice of bonds. In films with a metal, a harder search moved values by up to 0.4 eV (about half their size), and a large molecule's typical ones by far more."], "members": [{"member": "Si–C", "note": "It's over 3 bonds. The potential found a path of this reaction's own at only 12 of 24 random bonds.", "r²SCAN": 2.16, "rev-vdW-DF2": 1.78, "PBE0-D3(BJ)": 1.6}, {"member": "Si–CH₃", "note": "It's over 3 bonds.", "r²SCAN+rVV10": -0.87, "r²SCAN": -0.82, "rev-vdW-DF2": -0.86, "PBE0-D3(BJ)": -0.92}, {"member": "Si–H", "note": "It's over 3 bonds.", "r²SCAN+rVV10": 0.38, "r²SCAN": 0.65, "rev-vdW-DF2": 0.32, "PBE0-D3(BJ)": 0.23}, {"member": "Si–Si", "note": "It's over 3 bonds. The potential found a path of this reaction's own at only 14 of 40 random bonds.", "r²SCAN+rVV10": 0.92, "r²SCAN": 1.25, "rev-vdW-DF2": 0.99, "PBE0-D3(BJ)": 0.71}]}]}